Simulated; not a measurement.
{"formula": "Na3TlY2O6", "space_group": "C2/m", "property": "refractive index and optical absorption", "method": {"name": "r²SCAN by independent particles, moved to HSE06's gap, without excitons, local fields, phonons or spin–orbit coupling", "program": "dft", "known_error": "In our tests on 54 crystals with direct gaps over 1.2 eV, it missed the refractive index measured below the gap by 3% on average, while Abbe numbers were about a quarter too high, and absorption near the edge was often only half the measured."}, "notes": ["If p, d or f levels of Tl form a band edge, spin–orbit coupling mixes them, which can brighten a weak or forbidden transition, though not one that parity forbids, and can shrink the spread between polarisations.", "The onsets share the error of HSE06's gap. In our tests on 150 semiconductors to which it gave 1 to 4 eV, HSE06 missed the measured gap by 0.3 eV on average, and was up to about 1 eV too narrow in ionic ones.", "The remaining notes are on the crystal's structure and ground state.", "The gap in r²SCAN is typically 20 to 30% too narrow, by our tests."], "values": {"refractive_index_at_long_wavelengths": 1.93, "electronic_permittivity": 3.74, "refractive_index_at_589_nm": 2.0, "refractive_index_at_589_nm_by_polarisation": {"perpendicular to the ab plane": 1.91, "along a": 2.04, "along b": 2.04}, "birefringence_at_long_wavelengths": 0.117, "birefringence_at_589_nm": 0.134, "abbe_number": 20, "onset_of_direct_absorption_at_1_per_μm_eV": 3.67, "onset_above_band_gap_eV": 0.3, "onset_of_direct_absorption_at_10_per_μm_eV": 3.97, "direct_absorption_at_589_nm_per_μm": 0, "efficiency_of_an_ideal_solar_cell_0.5_μm_thick_by_direct_absorption_percent": 0.7}, "structure": {"cell": {"a": 5.854, "b": 10.132, "c": 5.867, "beta": 109.41}, "sites": [["Na", "2a", 0, 0, 0], ["Na", "4g", 0, 0.3383, 0], ["Tl", "2d", 0, 0.5, 0.5], ["Y", "4h", 0, 0.1669, 0.5], ["O", "4i", 0.2337, 0, 0.7204], ["O", "8j", 0.2428, 0.3305, 0.7198]], "relaxed_in": "r²SCAN", "starting_structure": "a calculated one from the Alexandria database"}, "ground_state": {"method": "r²SCAN", "program": "dft", "energy_above_hull_meV_per_atom": 26, "magnetic_order": "none"}, "notes_on_the_results": {"notes": ["Every transition is moved up by 0.87 eV, which makes the least direct gap 3.49 eV, as in HSE06. The band gap in HSE06 is 3.37 eV, and without phonons nothing is absorbed between the two.", "The transition across r²SCAN's least direct gap, at Γ, is forbidden or nearly so: its Kane energy 2|p|²/m is under 0.01 eV. The first transition at that point whose mean Kane energy is 1 eV or more lies 0.18 eV higher.", "Some polarisation reaches 1 per μm at 3.66 eV, and at 3.74 eV all of them do, a spread of 0.08 eV. The first polarisation lies along b and the last perpendicular to the ab plane, 90° apart.", "Up to 10 eV, the mean ε₂, smoothed by 0.1 eV, has peaks of 3.4 at 5.0 eV, 2.9 at 6.7 eV, 5.1 at 8.0 eV and 3.9 at 9.4 eV."]}, "run_times": {"this_property": ["HSE06 single point with band energies (12 atoms, 63 k-points, bands at 6 k-points): 17 s on 16 vCPUs (Intel Xeon).", "r²SCAN single point with independent-particle optics (12 atoms, 96 k-points, 48-point k-mesh for the optics, 95 bands, k·p interpolation between the k-points): 77 s on 4 vCPUs (Intel Xeon).", "r²SCAN single point with independent-particle optics (12 atoms, 96 k-points, 1 k-point for the optics, 30 empty bands): 19 s on 4 vCPUs (Intel Xeon).", "Together these used 11 vCPU-minutes."]}}